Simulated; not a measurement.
{"formula": "Hf3ZrCo4", "space_group": "R-3m", "property": "magnetocrystalline anisotropy and orbital moments", "method": {"name": "r²SCAN with spin–orbit coupling, in the projected form, by second variation, summed by tetrahedra", "program": "dft", "known_error": "On 20 ferromagnetic metals in our tests, given their measured structures and orders, it had the measured easy direction for 16 and the anisotropy constant within a factor of two for 10, but another order can reverse its sign. r²SCAN has no unique form for spins that can tilt. On 60 random magnets with small cells, in the DFT code but with smearing, older PAW data and coarser k-meshes, the spin–orbit part in its multicollinear form, which we trust less, differed from the projected form's by a median of 21%, and had the other sign for 6. In the projected form, second variation came within 10% of self-consistent runs for 56 of the 58 of those that had both."}, "notes": ["The anisotropy is for 0 K, and includes the dipolar energy. We haven't tested the orbital moments against measurements.", "An element's sites are numbered as they come in the structure.", "The remaining notes are on the crystal's structure and ground state.", "r²SCAN puts the magnetic metals Cr, Fe and Co too low in energy beside many of their compounds, so one that has been made can seem unstable, most of all where that element is among its competing phases.", "r²SCAN can give a metal moments that are too large, or that the real one lacks, and can choose the wrong order."], "caution": "Some of these results are doubtful; see the notes after them.", "values": {"anisotropy_constant_MJ_per_m3": -0.026, "anisotropy_energy_meV_per_magnetic_atom": -0.0052, "easy_plane_at_right_angles_to": "c", "direction_is_clear_of_the_k_point_error": false, "spin_magnetisation_T": 0.35, "orbital_moments_μB": {"spins along c": {"Hf1": -0.026, "Zr": -0.029, "Co1": 0.058, "Co2": 0.068}, "spins along a": {"Hf1": -0.023, "Zr": -0.034, "Co1": 0.064, "Co2": 0.063}}}, "structure": {"cell": {"a": 4.493, "c": 22.047}, "sites": [["Hf", "3a", 0, 0, 0], ["Hf", "6c", 0, 0, 0.2506], ["Zr", "3b", 0, 0, 0.5], ["Co", "6c", 0, 0, 0.1243], ["Co", "6c", 0, 0, 0.3744]], "relaxed_in": "r²SCAN", "starting_structure": "a calculated one from the Alexandria database"}, "ground_state": {"method": "r²SCAN", "program": "dft", "energy_above_hull_meV_per_atom": 2, "magnetic_order": "ferromagnetic"}, "notes_on_the_results": {"notes": ["Spin–orbit coupling is added to the collinear state by second variation. In r²SCAN the spin moments within atomic spheres are Hf1 −0.19, Hf2 −0.19, Zr −0.19, Co1 1.47, Co2 1.45 μB.", "The spins come out lying in the plane at right angles to c. Along c they cost 0.0052 meV per magnetic atom more, so K = −0.0257 MJ/m³, to within about 0.0360 from the k-points and how they are summed. K is too near its error, so which direction is easier isn't settled.", "In meV per magnetic atom, the energy along a less that along c is made of −0.0015 from spin–orbit coupling in second variation with smearing, −0.0036 from removing the smearing and +0.0000 from the dipolar fields between the atoms (without a sample's shape). Half the change in each element's spin–orbit energy is Hf −0.0052, Zr −0.0036, Co +0.0015. That splits what two elements cause together equally between them, and would add up to the first part if second order were exact. Here the shares add up to −0.0073, which is far from it, so they are at best a rough guide to which element causes the anisotropy.", "Orbital moments are means over a site's atoms, projected on orthogonalised (Löwdin) atomic orbitals, in second variation, and positive where parallel to the atom's spin.", "The anisotropy field 2|K|/M would be 0.183 T, but no field, magnetic hardness or energy product is given as a value, since K's sign isn't settled.", "The elements' parts add up to far more than the first part, as second order isn't enough, so second variation may be far off a self-consistent result.", "The dipolar part is summed over the spin density of the run without spin–orbit coupling. It leaves out each atom's field on itself, taking an atom to be all the points that lie nearest to it.", "In its projected form, r²SCAN sees the spin density only along the direction that is being tested, so a tilt of the spins away from that direction has no exchange field.", "By the DFT code's own check, second variation's spin–orbit part may be off even in sign, through terms of higher order in the coupling or too coarse a k-mesh.", "The finest k-mesh has 10,584 points. The directions' energies are summed on it by tetrahedra, which have no smearing but converge more slowly with the k-mesh. The density, the spin and orbital moments and the elements' shares have a Gaussian smearing of 0.1 eV. The PAW data and the cutoff, of 561 eV, are the defaults of the DFT code."]}, "run_times": {"this_property": ["r²SCAN single point (8 atoms, 392 k-points, spin-polarised): 36 s on 4 vCPUs (Intel Xeon).", "NumPy and SciPy, dipolar sum over the spin density: 4 s on 4 vCPUs (Intel Xeon).", "r²SCAN single point with force-theorem magnetic anisotropy, continued from the converged state, 3 runs (8 atoms, 392 k-points, spin-polarised): from 67 s to 7.7 min (10,584-point k-mesh for the non-self-consistent bands) on 4 vCPUs (Intel Xeon), summing to 12 min.", "Together these used 52 vCPU-minutes."]}}